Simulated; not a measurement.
{"formula": "Sc6TeSe3S2", "space_group": "C2/m", "property": "optical response and colour of a metal", "method": {"name": "r²SCAN", "program": "dft", "known_error": "In our tests on 21 metals, its reflectance near 633 nm missed the measured one by 4 percentage points in the median, but by 19 to 28 in copper, TiN and AuAl₂, and in an earlier test by 38 in VN."}, "notes": ["The spectrum is that of independent particles, without local fields or spin–orbit coupling. The free electrons' damping isn't calculated, but taken as 0.1 eV. The transitions between bands are smeared by 0.1 eV, and their lifetimes, which would smooth peaks and dips, are left out.", "A reflectance is a flat surface's at normal incidence, and the colour is that of its mirror reflection in daylight. They and ε are means over polarisations. The film is free-standing and has that mean ε, and the sunlight is AM1.5G. The sphere is far smaller than the wavelength, and a value for a range is a mean over photon energy. The dip is the lowest clear local minimum from 390 to 750 nm, and its place is only rough.", "The lowest plasmon is taken as the first energy at which ε₁ rises through zero with an ε₂ under 2, or under 5 if that zero is sharp. The strongest peak of energy loss can lie far higher. Over 8 eV ε₁ often grazes zero, so the plasmon can be many eV wide, and another zero could have counted. Its energy hasn't been tested against measurement."], "values": {"unscreened_plasma_energy_of_free_electrons_eV": 3.06, "least_unscreened_plasma_energy_over_polarisations_eV": 2.35, "polarisation_of_plasmon_and_onset": "in the direction in which the crystal conducts best", "lowest_plasmon_eV": 18.45, "interband_onset_eV": null, "reflectance_percent": {"450 nm": 12, "550 nm": 40, "633 nm": 58, "650 nm": 60}, "permittivity_at_633_nm": {"ε1": -4.7, "ε2": 5.8}, "dip_in_reflectance": {"wavelength_nm": 460, "reflectance_percent": 12}, "interband_ε2": {"0.5 eV": 58, "0.75 eV": 36, "1 eV": 24, "1.25 eV": 16, "1.5 eV": 12, "2 eV": 5.3, "3 eV": 2.6, "5 eV": 7.5}, "plasmonic_quality_−ε1/ε2_at_633_nm": 0.82, "colour_CIELAB": {"L*": 70, "a*": 8, "b*": 43, "C*": 44}, "sunlight_absorbed_by_an_opaque_piece_percent": 46, "daylight_through_a_10_nm_film_percent": 66, "width_of_hyperbolic_range_eV": 0.0, "absorption_of_a_small_sphere_in_water_um2_per_um3": {"400 to 700 nm": 31, "700 to 1350 nm": 8.7}, "mean_interband_ε2_from_800_to_2500_nm": 27}, "structure": {"cell": {"a": 16.85, "b": 3.854, "c": 7.746, "beta": 103.75}, "sites": [["Sc", "4i", 0.1729, 0, 0.5685], ["Sc", "4i", 0.1766, 0, 0.1223], ["Sc", "4i", 0.4859, 0, 0.7201], ["Te", "2a", 0, 0, 0], ["Se", "2c", 0, 0, 0.5], ["Se", "4i", 0.3382, 0, 0.1639], ["S", "4i", 0.3298, 0, 0.659]], "relaxed_in": "r²SCAN", "starting_structure": "a calculated one from the Alexandria database"}, "ground_state": {"method": "r²SCAN", "program": "dft", "energy_above_hull_meV_per_atom": 88, "magnetic_order": "none"}, "notes_on_the_results": {"notes": ["The free electrons' plasma energy is 3.06 eV (3.7 along b, 3.0 perpendicular to the bc plane and 2.3 along c). The plasmon is given for light polarised in the direction in which the crystal conducts best. That polarisation's ε₁ first rises through zero at 2.42 eV, but with an ε₂ of 2.1 that is too damped to count as a plasmon. With such a loss a zero counts only if its width is under a fifth of its energy, and this one's width is 0.56 eV. The lowest zero that is sharp, or has little loss, is the plasmon at 18.45 eV.", "Up to 8 eV, the mean ε₂ of the transitions between bands has a local peak of 7.7 at 5.4 eV. For light polarised in the direction in which the crystal conducts best, the ε₂ of the transitions between bands is already over 1 at 0.3 eV, the lowest energy that is looked at, so no onset is given. A clear window, in which it stays under 1 just above the plasmon, is looked for only where the plasmon lies under 5 eV.", "At 633 nm, depending on the polarisation, the reflectance runs from 52 to 60%, a contrast of 8 points.", "Between 0.5 and 5 eV, a small sphere of it in water absorbs with its most prominent peak at 2.13 eV, where its cross-section for each volume is 52 μm² per μm³ and ε is −2.3 + 2.8i for the polarisation that absorbs most. The sphere's plasmon needs ε₁ near −3.5 and a small ε₂.", "From 0.38 eV to 1.05 eV, ε₁ is negative for one polarisation and positive for another, and that is the widest of several such stretches. But to count as hyperbolic it has to be larger in size than ε₂ in both, and no such range is 0.05 eV wide. Within that stretch it comes nearest at 0.60 eV, where ε is −58 + 47i along b and 14 + 38i at 6° from c."]}, "run_times": {"this_property": ["r²SCAN single point with independent-particle optics (12 atoms, 288 k-points, 144-point k-mesh for the optics, 172 bands, k·p interpolation between the k-points): 2.0 min on 16 vCPUs (AMD EPYC)."]}}